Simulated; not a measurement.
{"formula": "SrAg2SnS4", "space_group": "I222", "property": "Seebeck coefficient against doping and temperature", "of": {"carriers": "holes"}, "method": {"name": "Boltzmann equation at a constant relaxation time, on r²SCAN's bands with spin–orbit coupling", "program": "The DFT code and BoltzTraP2 26.3.1", "known_error": "In our tests on 18 doped crystals with gaps under 1 eV in r²SCAN, it missed 76 measured coefficients by 24 μV/K in the median, and nine in ten by under 100."}, "notes": ["BoltzTraP2 interpolated the bands from 140 k-points that symmetry leaves distinct, and misses further points near the edges by about 1 meV.", "The undoped values hang on the gap, and the coefficient above all on the assumption that electrons and holes have the same relaxation time. At 300 and 600 K they hold only for a perfect crystal, since a real one's defects can outnumber so few carriers. At 300 K the coefficient can be tens of μV/K off, since the sums count no state over 18 kT from the Fermi level.", "Each mass is that of one parabolic band with as many holes and the same conductivity or Seebeck coefficient. Those are of the holes alone, and count the undoped crystal's own among them.", "The values without an axis are for grains of all orientations side by side.", "While one sign of carrier conducts, the coefficient depends on how the relaxation time changes with energy, and not on its length. The second set of values has scattering in proportion to the density of states, which in doped crystals missed measurements by more, nearly always falling short, and sometimes had the wrong sign.", "The highest power factor is sought among the dopings of 10¹⁷ to 10²¹ per cm³ that give the coefficient the carriers' own sign, and leave the Fermi level within 0.5 eV of the gap.", "Doping only moves the Fermi level in the static crystal's bands, which is crude at 10²¹ per cm³. Phonon drag and polarons are left out, and whether the crystal can be so doped or so heated isn't calculated.", "The remaining notes are on the crystal's structure and ground state.", "r²SCAN puts Cu's and Ag's filled d levels too high, so such a compound's gap is typically 0.6 to 1.1 eV too narrow, and can close."], "caution": "Some of these results are doubtful; see the notes after them.", "structure": {"cell": {"a": 6.9, "b": 7.125, "c": 7.824}, "sites": [["Ag", "4i", 0, 0, 0.3083], ["Sr", "2b", 0.5, 0, 0], ["Sn", "2d", 0, 0.5, 0], ["S", "8k", 0.202, 0.306, 0.8227]], "relaxed_in": "r²SCAN", "starting_structure": "a calculated one, made by putting other elements into a structure from the Materials Project or the Crystallography Open Database and relaxing it with the learned potential PET-OMat"}, "values": {"net_doping_per_cm3": [1e+18, 1e+19, 1e+20, 1e+21], "seebeck_coefficient_microvolt_per_K": {"300 K": [402, 212, 69, null], "600 K": [482, 299, 126, null], "900 K": [164, 340, 170, null]}, "seebeck_coefficient_with_scattering_by_density_of_states_microvolt_per_K": {"300 K": [351, 166, 41, null], "600 K": [420, 247, 83, null], "900 K": [8, 276, 118, null]}, "seebeck_coefficient_by_axis_microvolt_per_K": {"a": {"300 K": [402, 212, 69, null], "600 K": [479, 298, 126, null], "900 K": [121, 338, 170, null]}, "b": {"300 K": [403, 212, 69, null], "600 K": [486, 299, 126, null], "900 K": [255, 344, 169, null]}, "c": {"300 K": [402, 212, 70, null], "600 K": [477, 300, 128, null], "900 K": [64, 336, 172, null]}}, "conductivity_over_relaxation_time_1e18_per_ohm_m_s": {"300 K": [0.061, 0.61, 5.6, null], "600 K": [0.059, 0.58, 5.4, null], "900 K": [0.13, 0.56, 5.2, null]}, "conductivity_over_relaxation_time_by_axis_1e18_per_ohm_m_s": {"a": {"300 K": [0.075, 0.75, 6.9, null], "600 K": [0.072, 0.71, 6.6, null], "900 K": [0.17, 0.68, 6.3, null]}, "b": {"300 K": [0.082, 0.81, 7.5, null], "600 K": [0.079, 0.77, 7.3, null], "900 K": [0.15, 0.74, 7.0, null]}, "c": {"300 K": [0.027, 0.27, 2.5, null], "600 K": [0.026, 0.26, 2.4, null], "900 K": [0.067, 0.25, 2.3, null]}}, "undoped_seebeck_coefficient_microvolt_per_K": {"300 K": -176, "600 K": -89, "900 K": -50}, "undoped_seebeck_coefficient_with_scattering_by_density_of_states_microvolt_per_K": {"300 K": -475, "600 K": -256, "900 K": -170}, "undoped_seebeck_coefficient_by_axis_microvolt_per_K": {"a": {"300 K": -258, "600 K": -144, "900 K": -96}, "b": {"300 K": 35, "600 K": 46, "900 K": 62}, "c": {"300 K": -387, "600 K": -216, "900 K": -151}}, "undoped_conductivity_over_relaxation_time_1e18_per_ohm_m_s": {"300 K": 1.6e-05, "600 K": 0.011, "900 K": 0.12}, "undoped_conductivity_over_relaxation_time_by_axis_1e18_per_ohm_m_s": {"a": {"300 K": 2.2e-05, "600 K": 0.015, "900 K": 0.17}, "b": {"300 K": 1.8e-05, "600 K": 0.012, "900 K": 0.13}, "c": {"300 K": 9.3e-06, "600 K": 0.0063, "900 K": 0.07}}, "undoped_carriers_of_each_sign_per_cm3": {"300 K": 110000000000000.0, "600 K": 7.8e+16, "900 K": 9.5e+17}, "fermi_level_below_the_valence_band_top_eV": {"300 K": [-0.06, 0.01, 0.15, null], "600 K": [-0.17, -0.04, 0.13, null], "900 K": [-0.27, -0.12, 0.1, null]}, "conductivity_mass_in_electron_masses": {"300 K": [0.46, 0.46, 0.5, null], "600 K": [0.48, 0.49, 0.52, null], "900 K": [0.51, 0.52, 0.54, null]}, "seebeck_mass_in_electron_masses": {"300 K": [0.49, 0.49, 0.51, null], "600 K": [0.5, 0.5, 0.52, null], "900 K": [0.52, 0.52, 0.53, null]}, "highest_power_factor_over_relaxation_time_1e10_W_per_m_K2_s": {"300 K": 3.2, "600 K": 8.7, "900 K": 15}, "doping_at_that_power_factor_per_cm3": {"300 K": 3e+19, "600 K": 9e+19, "900 K": 2e+20}, "seebeck_coefficient_at_that_power_factor_microvolt_per_K": {"300 K": 130, "600 K": 136, "900 K": 139}, "gap_of_these_bands_eV": 0.57}, "ground_state": {"method": "r²SCAN", "program": "dft", "energy_above_hull_meV_per_atom": 0, "magnetic_order": "none"}, "notes_on_the_results": {"notes": ["The undoped crystal's own electrons and holes change the coefficient by 10 μV/K or more up to 10¹⁸ per cm³ at 600 K and up to 10¹⁹ at 900 K, and the second set's often at heavier doping and lower temperature too. Those values hang on the gap, and on giving electrons and holes the same relaxation time. r²SCAN usually makes a gap too narrow. HSE06 gives these bands a gap of 1.11 eV.", "The bands have a gap of 0.57 eV, against a gap of 0.57 eV without spin–orbit coupling.", "Within 0.3 eV of their top, the valence bands have maxima at the zone-boundary point k = (0, 0, 1) (one valley). Here k is in the reciprocal axes of the conventional cell. Valleys with a barrier of under 15 meV between them count as one.", "A null Seebeck coefficient at one doping is where the Fermi level would lie over 0.5 eV beyond the gap, which wasn't calculated."]}, "run_times": {"this_property": ["r²SCAN+SOC single point with band energies, 3 runs (8 atoms, 108 k-points): from 22 s (bands at 38 k-points) to 27 s (bands at 82 k-points) on 16 vCPUs (AMD EPYC), summing to 71 s.", "BoltzTraP2, band interpolation and Boltzmann transport (8 atoms, 4 bands, 140 irreducible k-points): 4 s on 4 vCPUs (AMD EPYC).", "BoltzTraP2, band interpolation and search for valleys (8 atoms, 4 bands, 140 irreducible k-points): 2 s on 4 vCPUs (AMD EPYC).", "Together these used 19 vCPU-minutes."]}}